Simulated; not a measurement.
{"film": "amorphous La₂Hf₂O₇", "gas": "H₂O", "method": "Plane-wave PAW DFT in VASP 6.6.1, at Γ, in fixed periodic cells with one neutral molecule or atom of the gas. The learned potential PET-MAD-S 1.6, with D3, proposed the sites and paths, and chose the optimiser's steps. Any structure here was then relaxed on r²SCAN+rVV10's own forces, with a cutoff of 400 eV and VASP's standard PAW datasets for most non-metals. Those settings also gave the vibrations, and leave multiple bonds such as N₂'s about 1% too long. Energies are single points at those structures, with more accurate datasets and a cutoff of 600 eV, in r²SCAN+rVV10, rev-vdW-DF2, PBE0-D3(BJ) and r²SCAN. The last lacks long-range dispersion, and any of them may prefer another site or path than the first's. Spin is assumed to be absent. Energies have no zero-point or thermal term, unless they say so.", "cells": "The film is modelled by 6 periodic cells, with no surface, which were chosen from 8 for a low energy and a wide gap. First the learned potential PET-MAD-S 1.6 quenched them from the melt at a median of about 80 K/ps, with springs to keep hot anions from pairing. r²SCAN, in an earlier build of our DFT code, then aged each by keeping whichever of over 100 local disturbances lowered it, and r²SCAN+rVV10 relaxed it to zero stress. This case tried 5 of them, with their atoms relaxed again in VASP.", "check_against_measurements": "This case has no verdict of its own. r²SCAN+rVV10's medians, with zero-point energy, were compared with measurements by marks that were set beforehand. For He, Ne, H₂, O₂, Ar and N₂ in plain, melt-quenched amorphous SiO₂ they're 0.07 eV from silica glass's heats of solution on average, and five bind too strongly. That passes the mark of 0.1 eV, but is 64% of their mean size, so it shows little more than that they're small. SiO₂ of ordinary density that was built by bond switching does the same.", "known_errors": "These are in r²SCAN+rVV10, with percentages of the values' mean size. A case's cells scatter by 0.12 eV (33%) on average, as a standard deviation, so a median of five is itself rough. In cells of 22 films, nearly all of light elements, eight k-points, relaxing at the final settings, or single points in a second code (our DFT code) each moved the value by at most 0.006 eV (under 2%) on average, as did eight copies of the cell with one molecule, in the learned potential. A harder search from another seed found a site more than 0.05 eV lower in 1 of 30 cells, by 0.38 eV (57% of that one).", "film_alone": {"atoms_in_a_cell": {"Hf": 20, "La": 20, "O": 70}, "density_g_per_cm3": 7.75, "median_gap_at_Γ_eV": {"r²SCAN+rVV10": 4.24, "rev-vdW-DF2": 3.59, "PBE0-D3(BJ)": 5.96, "r²SCAN": 4.13}}, "definitions": "A cell's energy of solution is that of moving one molecule or atom from the vacuum to the lowest site found in that cell, and is negative where it binds. The gas has to stay whole, with no new covalent bond, though it may bind to a metal's ion, and H₂O, NH₃, HF and H₂ to any cation. The potential relaxed it from dozens of starts in each cell, and r²SCAN+rVV10 from the lowest few of those. A real film also has rare sites that cells so small lack, which could hold the first of a gas more tightly. The gas's vibrations are harmonic, with the film held. One whose force constant is negative or under 0.05 eV/Å² is listed as soft, and is raised to that wherever it's used. The film's strain energy is that of its atoms as they stand, with the gas taken away, minus the relaxed film's. Two of the film's atoms count as bonded up to 0.33 Å beyond their covalent radii's sum, but not a metal to a metal, Si or Ge, nor two cations that only share an edge. A bond is listed as broken or made only if their distance also changes by more than 0.5 Å.", "cells_with_a_value": 2, "doubts": ["Some of these results are doubtful; see the notes after them."], "free_gas_in_r²SCAN+rVV10": {"bonds_Å": [0.964, 0.965], "wavenumbers_per_cm": [1610, 3790, 3910]}, "median_energy_of_solution_eV": {"r²SCAN+rVV10": -0.8, "rev-vdW-DF2": -0.58, "PBE0-D3(BJ)": -0.7, "r²SCAN": -0.51}, "methods_with_dispersion_agree": {"on_the_sign": true, "spread_eV": 0.22, "as_a_percent_of_r²SCAN+rVV10's": 28}, "r²SCAN+rVV10's_median_with_the_gas's_zero-point_energy_eV": -0.69, "by_cell": {"cell 2": {"energy_above_the_free_gas_eV": {"r²SCAN+rVV10": -0.57, "rev-vdW-DF2": -0.35, "PBE0-D3(BJ)": -0.51, "r²SCAN": -0.3}, "r²SCAN+rVV10": {"zero-point_energy_above_the_free_gas's_eV": 0.09, "gas's_wavenumbers_per_cm": [270, 300, 390, 760, 900, 1290, 1590, 2060, 3240], "gas's_bonds_Å": [0.993, 1.06], "nearest_contacts_Å": "H···O 1.41, H···O 1.71, H···O 2.32, H···La 2.49, O···La 2.54, H···O 2.63", "gas's_Bader_charge": -0.07, "from_its_centre_to_the_untouched_film's_nearest_atom_Å": 2.39, "film's_largest_move_Å": "O 0.30", "film's_strain_energy_eV": 0.47, "film's_bonds_changed": "none", "gas's_atoms_from_its_centre_Å": "O 0.04 0.06 0.01; H -0.71 -0.27 -0.67; H 0.13 -0.75 0.57", "film's_atoms_within_4_Å_of_that_centre": "O -1.96 -0.69 -1.17; La 1.96 -0.15 -1.64; O -0.43 -1.90 1.71; La -2.39 0.07 1.15; O 1.01 -2.31 -0.90; O 1.42 2.30 -0.63; O -0.78 1.34 2.48; O -2.30 1.83 -0.59; O 0.38 0.79 -3.13; La 0.32 3.11 1.55; Hf 0.27 -3.45 0.53; La 0.50 -0.43 3.50; O 2.61 -0.65 2.37; La -0.03 2.92 -2.29; Hf -3.22 0.60 -2.06"}}, "cell 3": {"energy_above_the_free_gas_eV": {"r²SCAN+rVV10": -1.02, "rev-vdW-DF2": -0.82, "PBE0-D3(BJ)": -0.89, "r²SCAN": -0.73}, "r²SCAN+rVV10": {"zero-point_energy_above_the_free_gas's_eV": 0.12, "gas's_wavenumbers_per_cm": [240, 270, 300, 680, 790, 940, 1680, 3120, 3220], "gas's_bonds_Å": [0.995, 1.002], "nearest_contacts_Å": "H···O 1.76, H···O 1.78, H···O 2.38, O···La 2.61, H···O 2.62, H···Hf 2.63", "gas's_Bader_charge": -0.06, "from_its_centre_to_the_untouched_film's_nearest_atom_Å": 2.28, "film's_largest_move_Å": "O 0.56", "film's_strain_energy_eV": 0.52, "film's_bonds_changed": {"broken": {"La–O": 1}, "made": {"La–O": 1}}, "gas's_atoms_from_its_centre_Å": "O 0.00 -0.07 -0.03; H -0.04 0.80 -0.52; H 0.00 0.24 0.92", "film's_atoms_within_4_Å_of_that_centre": "La -2.34 -1.19 -0.25; O -0.49 2.47 -0.99; O -0.12 0.63 2.63; O -2.41 1.21 0.60; O 2.47 -0.72 1.17; O 2.09 1.31 -1.46; O -0.52 -2.55 -1.41; La 1.48 -2.58 -0.13; O -1.82 -0.44 -2.43; O 0.44 -2.35 2.14; Hf 1.43 -0.74 2.90; Hf 3.31 0.48 -0.17; Hf -2.11 0.93 2.58; O 1.86 -1.38 -2.72; Hf -0.18 -1.65 -3.19; O -2.45 -1.14 2.38; Hf -1.76 3.22 0.41; La -1.43 1.94 -3.03; O 0.36 0.28 -3.86"}}}, "notes_on_the_results": {"doubts": ["The gas broke up or bonded to the film in 162 of the learned potential's 304 relaxations to a site. Those runs are left out. Many starts force it into tight places, so that share isn't a likelihood. Such a reaction could hold it more tightly, or carry it through in another form.", "There is no value in cells 1, 4 and 5. The film's own relaxation didn't converge.", "In cell 2, 2 of r²SCAN+rVV10's relaxations to a site didn't converge, so a lower site may have been missed.", "At cell 3's lowest site, the film's relaxation with the gas taken out failed, so that energy may include a settling of the film's own.", "In cell 3, 2 of r²SCAN+rVV10's relaxations to a site didn't converge, so a lower site may have been missed."]}, "run_times": ["r²SCAN+rVV10 relaxation and vibrations of the free gas, in VASP (3 atoms): 507 s on 16 vCPUs (Intel Xeon).", "single points in r²SCAN+rVV10, then rev-vdW-DF2, then r²SCAN, then PBE0-D3(BJ), in VASP, 5 runs (3 to 113 atoms): 158 to 26,158 s each on 16 vCPUs (AMD EPYC, Intel Xeon).", "a relaxation of the film alone, in VASP, with no result, 4 runs: 7,528 to 19,543 s each on 16 vCPUs (AMD EPYC, Intel Xeon).", "r²SCAN+rVV10 relaxation of the film alone, in VASP, 2 runs (110 atoms): 914 to 8,326 s each on 16 vCPUs (AMD EPYC).", "the search for sites and paths with the learned potential PET-MAD-S 1.6, 2 runs (113 atoms): 1,092 to 1,613 s each on 16 vCPUs (AMD EPYC, Intel Xeon).", "r²SCAN+rVV10 relaxation of the gas at a site, in VASP, 6 runs (113 atoms): 631 to 13,890 s each on 16 vCPUs (AMD EPYC, Intel Xeon).", "single points in r²SCAN+rVV10, in VASP, 2 runs (110 atoms): 4,163 to 5,527 s each on 16 vCPUs (AMD EPYC, Intel Xeon).", "the gas's vibrations in the held film, in VASP, with no result as it passed its time limit, 2 runs: 14,404 s each on 16 vCPUs (AMD EPYC, Intel Xeon).", "r²SCAN+rVV10 vibrations of the gas in the held film, in VASP, 2 runs (113 atoms): 9,138 to 12,093 s each on 32 vCPUs (AMD EPYC, Intel Xeon)."]}